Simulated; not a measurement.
{"formula": "NaAsSe2", "space_group": "Pc", "property": "band gap under pressure", "method": {"name": "r²SCAN+rVV10, from cells of slightly less and more volume with the shape and atoms relaxed, at 0 K", "program": "dft", "known_error": "In our tests of r²SCAN on nine mostly stiff crystals without moments, the gap's dE/d ln V was on average 1.0 eV from the measured one and its dE/dP 7 meV per GPa, though a soft crystal's error per GPa can be many times that."}, "notes": ["The remaining notes are on the crystal's structure and ground state.", "The gap in r²SCAN+rVV10 is typically 20 to 30% too narrow, by our tests."], "values": {"gap_slope_with_pressure_meV_per_GPa": -123, "gap_slope_with_log_volume_eV": 2.57, "least_direct_gap_slope_with_log_volume_eV": 2.57, "hydrostatic_bulk_modulus_GPa": 21.0}, "structure": {"cell": {"a": 11.676, "b": 5.906, "c": 11.849, "beta": 90.71}, "sites": [["Na", "2a", 0, 0.003, 0], ["Na", "2a", 0.2439, 0.4865, 0.4927], ["Na", "2a", 0.5002, 0.0234, 0.4734], ["Na", "2a", 0.7409, 0.0273, 0.237], ["As", "2a", 0.2296, 0.0413, 0.7749], ["As", "2a", 0.4779, 0.407, 0.7401], ["As", "2a", 0.7316, 0.4268, 0.9641], ["As", "2a", 0.9801, 0.4852, 0.789], ["Se", "2a", 0.0146, 0.0835, 0.7495], ["Se", "2a", 0.2508, 0.015, 0.9711], ["Se", "2a", 0.2654, 0.449, 0.7423], ["Se", "2a", 0.4889, 0.0144, 0.723], ["Se", "2a", 0.516, 0.4747, 0.9411], ["Se", "2a", 0.7493, 0.0345, 0.9868], ["Se", "2a", 0.768, 0.4734, 0.7605], ["Se", "2a", 0.9901, 0.4951, 0.4854]], "relaxed_in": "r²SCAN+rVV10", "starting_structure": "a measured one from the Crystallography Open Database"}, "ground_state": {"method": "r²SCAN+rVV10", "program": "dft", "energy_above_hull_meV_per_atom": 0, "band_gap_eV": 1.34, "magnetic_order": "none"}, "notes_on_the_results": {"notes": ["With 2% less and more volume (steps of 0.02 in ln V), and the shape and atoms relaxed, the pressure changes by +0.44 and −0.40 GPa, which is a bulk modulus of 21.0 GPa. Each 1% of volume changes a by 0.28%, b by 0.36% and c by 0.36%, and the angles too.", "The r²SCAN+rVV10 gap changes by −52 meV when squeezed and by +51 meV when stretched, so dE/d ln V is 2.57 eV and dE/dP is −122.7 meV per GPa.", "The gap stays direct, so the least direct gap has nearly the same slope."]}, "run_times": {"this_property": ["r²SCAN+rVV10 relaxation in a fixed cell, 7 runs (32 atoms, 60 k-points): from 1.7 min (4 steps) to 3.5 min (7 steps) on 16 vCPUs (Intel Xeon), summing to 20 min.", "r²SCAN+rVV10 single point with band energies, 3 runs (32 atoms, 12 k-points, bands at 23 k-points): 26 to 41 s each on 16 vCPUs, summing to 1.8 min.", "Together these used 5.8 vCPU-hours."]}}